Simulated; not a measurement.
{"compound": "C2H8Br2Si2", "formula": "C2H8Br2Si2", "g_per_mol": 248.1, "smiles": "Br[SiH2]CC[SiH2]Br", "crystal": "The start is a measured structure (at 195 K, Mitzel et al., 1996, doi:10.1107/S010827019501451X; COD 2004707). As it's used here, it's in Pbca and is made of molecules, with 4 C2H8Br2Si2 in a primitive cell.", "method": "Plane-wave PAW DFT in VASP 6.6.1, at 520 eV, without spin–orbit coupling. rev-vdW-DF2 relaxed the crystal, with its cell and in its starting symmetry unless a mode at Γ proved clearly unstable, and the free molecule. r²SCAN-D4, r²SCAN+rVV10 and, in all but the dearest crystals, PBE0-D4 are single points on those structures. The compound is taken to stay this crystal and to evaporate whole: melting, other crystal forms, the loss of a ligand and decomposition weren't calculated, so a value doesn't show that it can be sublimed. Each molecule is in a cube that keeps it over 9 Å from its images, with a dipole correction. The crystal's k-mesh is 2×2×2 for its energies, in a primitive cell of 8.0×9.9×10.0 Å. PBE0's exact exchange is cut off at 7 Å in both phases. No larger or smaller molecule was tried in the vapour. Every method shares rev-vdW-DF2's harmonic vibrations. The crystal has no thermal expansion or disorder, which overstates the entropy of sublimation and the pressure. The gas is ideal, with one conformer and any mirror image. Above its melting point the real pressure is the liquid's, which is lower. The vibrations come from finite differences, of 0.015 Å in the gas and 0.015 Å in the crystal, in a cell of 112 atoms at one k-point, with Phonopy and no dipole–dipole correction. Imaginary modes count as real, and none as under 8 cm⁻¹. By our own approximation, each group that can turn has a weak further spring, so that its entropy tends to a free rotor's and doesn't grow without limit.", "known_errors": ["In a check against measurements, rev-vdW-DF2 met our marks for enthalpies and temperatures, but missed our mark for changes between like compounds. They're mostly halides, carbonyls, cyclopentadienyls and β-diketonates, with no amide or alkoxide. Some vibrations, single points and gases' shapes were redone after its first scores.", "On 69 measured crystals the enthalpy's mean error was 13% in rev-vdW-DF2, 13% in r²SCAN-D4, 19% in r²SCAN+rVV10 and 11% in PBE0-D4, with biases of +8%, +3%, +17% and +3%. Part of that is the measurements', as two of one compound differ by 13% on average, in the 39 that have several. In rev-vdW-DF2 the change between 92 like pairs was off by 14 kJ/mol (81% of its mean size), with the right sign in 40 of the 53 changes of 10 kJ/mol or more.", "On 29, the kelvins at which a measured pressure is reached were off by 8%, 12%, 8% and 12%, in that order of methods, and the pressures by a mean 1.0, 1.6, 1.0 and 1.7 powers of ten. For the 16 metal-organics, hypothetical packings included, log10 of the calculated pressure over the measured one averaged +1.2, +1.9, +0.1 and +2.4, and 9 M(acac)3's entropies of sublimation were 12 to 20% too high, which r²SCAN+rVV10's high enthalpies offset.", "Hypothetical packings were off by 24% in 25 enthalpies and 15% in 6 temperatures, in rev-vdW-DF2. The worst temperature, ZrBr4's, was off by -44%.", "A second DFT program, our DFT code, repeated 44 early crystals' static energies on the same structures. It differed by a mean 1.5% in r²SCAN+rVV10, but was always lower in rev-vdW-DF2: by 4 to 7% for compounds with carbon, and by up to 18% for halides.", "In small crystals, 680 eV (six tested) or finer grids (five) moved the static energies by 0.6% at most. Another 3 Å on the least vacuum and the mesh's least repeat (eleven) moved them by up to 0.3%, or 2% in SbI3. A larger cell for the vibrations moved six crystals' entropies by up to 1.6%, and their lowest optical modes by up to 7%, but in 39 whose first cell had forces of over 0.04 eV/Å it moved the entropy by up to 6%, and in 17 of those a low mode by 10 to 58%. ", "For a random 30 early molecules of over 35 atoms, a longer search of the gas's shapes, from another seed, gained at most 0.6 kJ/mol (0.3% of the static energy). "], "spin": {"net_unpaired_electrons": "0", "about": "No other spin of the crystal's own molecule was calculated."}, "sublimation": [{"change": "C2H8Br2Si2, crystal → C2H8Br2Si2, gas", "static_energy_kJ_per_mol": {"rev-vdW-DF2": 85.8, "r²SCAN-D4": 72.6, "r²SCAN+rVV10": 82.4, "PBE0-D4": 81.3, "range": "13.2 kJ/mol, 16% of their mean size"}, "enthalpy_at_298_K_kJ_per_mol": {"rev-vdW-DF2": 81.1, "r²SCAN-D4": 68.0, "r²SCAN+rVV10": 77.7, "PBE0-D4": 76.6, "range": "13.1 kJ/mol, 17% of their mean size"}, "entropy_at_298_K_and_1_bar_J_per_mol_K": 207, "zero_point_change_kJ_per_mol": -2.3}], "vapour_pressure_over_the_crystal": {"°C": [-25, 25, 75], "log10_Pa": {"r²SCAN-D4": [1.5, 3.9, 5.6], "r²SCAN+rVV10": [-0.6, 2.2, 4.1], "PBE0-D4": [-0.3, 2.4, 4.3]}, "K_at_which_it_is_133_Pa_(1_Torr)": {"rev-vdW-DF2": 310, "r²SCAN-D4": 260, "r²SCAN+rVV10": 297, "PBE0-D4": 293, "range": "50 K, 17% of their mean size"}}, "parts_of_the_first_static_energy_kJ_per_mol": {"parting_the_rigid_molecules_in_rev-vdW-DF2": 89.0, "their_relaxing_in_the_gas_in_rev-vdW-DF2": -3.2, "the_D4_term_of_r²SCAN-D4": 40.0, "the_D4_term_of_PBE0-D4": 80.8}, "in_rev-vdW-DF2": {"mean_bonds_Å": {"measured": {"Si–Br": 2.236, "Si–C": 1.853}, "relaxed_crystal": {"Si–Br": 2.276, "Si–C": 1.875}, "gas": {"Si–Br": 2.245, "Si–C": 1.876}}, "crystal": {"density_g_per_cm3": 2.105, "short_contacts_between_molecules_Å": {"Br···Si": 3.65, "Br···H": 3.11, "Br···Br": 3.8}, "lowest_optical_modes_at_Γ_cm-1": "27 36 36 38 41 41 44 45 46 47 48 48", "space_group": "Pbca", "hall_symbol": "-P 2ac 2ab", "cell_Å_and_degrees": [7.957, 9.875, 9.96, 90.0, 90.0, 90.0], "fractional_sites": "Br 0.0242 0.4094 0.8327; Si 0.0403 0.3095 0.6272; C 0.0736 0.4494 0.5027; H 0.0944 0.4020 0.4034; H 0.1923 0.5009 0.5291; H 0.1825 0.2116 0.6365; H 0.8765 0.2386 0.6101"}, "gas": {"C2H8Br2Si2": {"search": "The learned potential OrbMol-v2 relaxed 24 shaken starts, with any groups turned, and no other isomer tried. DFT relaxed the shape that it has in the crystal's start, and the potential's lowest. They ended within 0.3 kJ/mol.", "dipole_D": 0.0, "symmetry_within_0.3_Å": {"symmetry_number": 1}, "lowest_modes_cm-1": "24 41 59 131 144 217 262 390 397 500 533 621", "structure_Å": "Br 2.299 -2.598 -0.044; Br -2.299 2.598 0.044; Si 0.530 -1.870 -1.221; Si -0.530 1.870 1.221; C 0.168 -0.092 -0.746; C -0.168 0.092 0.746; H -0.675 0.248 -1.376; H 1.036 0.529 -1.032; H 0.675 -0.248 1.376; H -1.036 -0.529 1.032; H 0.872 -2.004 -2.665; H -0.618 -2.756 -0.873; H -0.872 2.004 2.665; H 0.618 2.756 0.873"}}}, "run_times": ["r²SCAN single point on a molecule, to choose its spin, in VASP (14 atoms): 41 s on 16 vCPUs (AMD EPYC).", "rev-vdW-DF2 relaxation of a crystal and its cell in VASP (56 atoms): 123 s on 16 vCPUs (AMD EPYC).", "rev-vdW-DF2 force constants of a crystal by finite differences in VASP (112 atoms): 1,216 s on 16 vCPUs (Intel Xeon).", "phonons and free energies from the force constants, in Phonopy (56 atoms): 5 s on 4 vCPUs (Intel Xeon).", "single points on a crystal, up to r²SCAN+rVV10, in VASP (56 atoms): 109 s on 16 vCPUs (AMD EPYC).", "single points on a crystal, up to PBE0, in VASP (56 atoms): 247 s on 16 vCPUs (AMD EPYC).", "rev-vdW-DF2 single point on a molecule in its crystal's shape, in VASP (14 atoms): 71 s on 16 vCPUs (AMD EPYC).", "a search of a molecule's shapes, with the learned potential OrbMol-v2 (14 atoms): 24 s on 8 vCPUs (AMD EPYC).", "rev-vdW-DF2 relaxation of a molecule in VASP, 2 runs (14 atoms): 133 to 184 s each on 16 vCPUs (AMD EPYC).", "rev-vdW-DF2 force constants of a molecule by finite differences in VASP (14 atoms): 1,175 s on 16 vCPUs (AMD EPYC).", "single points on a molecule, up to r²SCAN+rVV10, in VASP (14 atoms): 150 s on 16 vCPUs (AMD EPYC).", "single points on a molecule, up to PBE0, in VASP (14 atoms): 108 s on 16 vCPUs (AMD EPYC)."]}